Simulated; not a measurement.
{"formula": "Cs3Y3ZrSe8", "space_group": "R-3m", "property": "relaxed structure and formation energy", "method": {"name": "r²SCAN+rVV10", "program": "dft"}, "notes": ["A learned potential took the relaxation's first steps, and DFT finished it. No distortion of lower symmetry was looked for, except any that an order of spins or orbitals brings, so the crystal may be unstable against one.", "The hull is built from a list of measured and predicted phases of these elements, in the same method. Most of those were relaxed by a learned potential and then loosely by DFT, which in a few left the potential's cell as it was.", "In our tests the cohesive energies of 22 transition metals missed by 0.4 eV per atom on average, and a compound carries its elements' errors in proportion.", "A label such as Se1 counts that element's sites, in the structure's order.", "The formation energy is relative to bcc Cs, hcp Y (ferromagnetic in r²SCAN+rVV10, unlike the real metal; the moments lower that metal by about 40 meV per Y atom), ω-Zr (lower in r²SCAN+rVV10 than its usual form) and trigonal Se.", "Our list of phases has no other structure of this formula, so none was compared.", "The gap in r²SCAN+rVV10 is typically 20 to 30% too narrow, by our tests."], "values": {"formation_energy_eV_per_atom": -1.953, "energy_above_hull_meV_per_atom": 5, "cohesive_energy_eV_per_atom": 4.82, "band_gap_eV": 1.69, "gap_is_direct": true, "least_direct_gap_eV": 1.69, "density_g_per_cm3": 4.67, "volume_Å3_per_atom": 32.93, "magnetic_order": "none", "dimensions_of_bonding": 3, "is_polar": false, "nearest_neighbours_Å": {"Zr–Se": 2.74, "Y–Se": 2.85, "Cs–Se": 3.56}, "neighbours": {"Cs": "6 Se at 3.56 Å", "Y": "6 Se (2 at 2.85 and 4 at 2.87 Å) [YSe₆ octahedron, angles 83 to 97°]", "Zr": "6 Se at 2.74 Å [ZrSe₆ octahedron]", "Se1": "3 Y at 2.85 Å and 3 Cs at 3.56 Å", "Se2": "1 Zr at 2.74 Å, 2 Y at 2.87 Å and 2 Cs at 3.56 Å"}, "lowest_mixture_of_other_formulas": [{"formula": "Cs2Y2ZrSe6", "space_group": "C2/m", "share_of_atoms": 0.733, "formation_energy_eV_per_atom": -1.926, "structure_is_from": "Alexandria"}, {"formula": "CsYSe2", "space_group": "R-3m", "share_of_atoms": 0.267, "formation_energy_eV_per_atom": -2.045, "structure_is_by_analogy": true}], "energy_above_that_mixture_meV_per_atom": 5}, "structure": {"cell": {"a": 8.212, "c": 25.378}, "sites": [["Cs", "9d", 0.5, 0, 0.5], ["Y", "9e", 0.5, 0, 0], ["Zr", "3a", 0, 0, 0], ["Se", "6c", 0, 0, 0.2712], ["Se", "18h", 0.1593, 0.8407, 0.0605]], "relaxed_in": "r²SCAN+rVV10", "before_relaxation": {"source": "a calculated one from the Alexandria database", "space_group": "R-3m", "cell": {"a": 8.306, "c": 25.633}, "sites": [["Cs", "9d", 0.5, 0, 0.5], ["Y", "9e", 0.5, 0, 0], ["Zr", "3a", 0, 0, 0], ["Se", "6c", 0, 0, 0.2714], ["Se", "18h", 0.1592, 0.8408, 0.0601]]}}, "notes_on_the_results": {"notes": ["Through its 6 Se, Y shares edges with 4 Y and 2 Zr. Through its 6 Se, Zr shares edges with 6 Y. That count leaves out Cs.", "The relaxed crystal is itself among the listed phases, one from Alexandria.", "No moments survive from a start with parallel spins.", "The band gap is direct, at Γ."], "on_the_method": {"known_error": "On compounds with a large volume per atom in our tests, it missed measured formation enthalpies by 0.06 eV per atom and volumes by 1.7% on average. Its competing phases and elements may have used any of our builds. Put on one zero, their energies agreed within 0.13 meV per atom in nine of ten, but about one magnetic run in fifty ended in another state."}}, "run_times": {"relaxation_and_ground_state": ["The learned potential PET-MAD, first guess at the structure, which DFT may not use (15 atoms): 6 s on 4 vCPUs (AMD EPYC).", "r²SCAN+rVV10 single point, 2 runs (15 atoms): 19 s (108 k-points) and 20 s (25 k-points, spin-polarised) on 4 vCPUs (Intel Xeon).", "r²SCAN+rVV10 relaxation (15 atoms, 25 k-points, 5 steps): 9 s on 16 vCPUs (Intel Xeon).", "r²SCAN+rVV10 single point with band energies (15 atoms, 25 k-points, bands at 28 k-points): 9 s on 16 vCPUs (Intel Xeon).", "r²SCAN+rVV10 single point with band energies (15 atoms, 25 k-points, bands at 3 k-points): 18 s on 4 vCPUs (Intel Xeon).", "Together these used 9.0 vCPU-minutes."]}}